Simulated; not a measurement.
{"formula": "Fr2BiCuCl6", "space_group": "Fm-3m", "property": "relaxed structure and formation energy", "method": {"name": "r²SCAN+rVV10", "program": "dft", "known_error": "On compounds with a large volume per atom in our tests, it missed measured formation enthalpies by 0.06 eV per atom and volumes by 1.7% on average."}, "notes": ["A learned potential took the relaxation's first steps, and DFT finished it. No distortion of lower symmetry was looked for, except any that an order of spins or orbitals brings, so the crystal may be unstable against one.", "The values with spin–orbit coupling rest on a further run, with no atom moved. All the others leave it out. In our tests on four compounds of Pb, formation energies lay 0.12 eV per atom below measured enthalpies on average without the coupling, and 0.03 below with it.", "The hull is built from a list of measured and predicted phases of these elements, in the same method. Most of those were relaxed by a learned potential and then loosely by DFT, which in a few left the potential's cell as it was.", "Our list of phases has no other structure of this formula, so none was compared.", "Nearly all the compounds of Fr from which the hull is built are copies of like elements' compounds, so a missing competing phase is likelier than usual.", "r²SCAN binds monovalent Cu in halides too weakly against divalent Cu and the metal, by 0.3 to 0.5 eV for each Cu atom in our tests against measurement. So it makes the real CuCl, CuBr and CuI unstable, and halides with less Cu too stable.", "Francium has no stable isotope, so this crystal is radioactive.", "r²SCAN+rVV10 puts Cu's and Ag's filled d levels too high, so such a compound's gap is typically 1 to 2 eV too narrow, and can close.", "With spin–orbit coupling a gap in r²SCAN+rVV10 is usually too narrow, so it needn't be nearer the real one than the gap without."], "structure": {"cell": {"a": 10.466}, "sites": [["Fr", "8c", 0.25, 0.25, 0.25], ["Bi", "4a", 0, 0, 0], ["Cu", "4b", 0.5, 0.5, 0.5], ["Cl", "24e", 0.2606, 0, 0]], "relaxed_in": "r²SCAN+rVV10", "before_relaxation": {"source": "a guess, made by putting other elements into another crystal's structure, with its cell estimated from like compounds, by learned potentials and a fit to DFT's volumes", "space_group": "Fm-3m", "cell": {"a": 10.606}, "sites": [["Fr", "8c", 0.25, 0.25, 0.25], ["Bi", "4a", 0, 0, 0], ["Cu", "4b", 0.5, 0.5, 0.5], ["Cl", "24e", 0.2589, 0, 0]]}}, "values": {"formation_energy_eV_per_atom": -1.603, "energy_above_hull_meV_per_atom": 4, "band_gap_eV": 1.16, "gap_is_direct": false, "least_direct_gap_eV": 1.94, "density_g_per_cm3": 5.4, "volume_Å3_per_atom": 28.66, "magnetic_order": "none", "formation_energy_with_spin_orbit_eV_per_atom": -1.568, "band_gap_with_spin_orbit_eV": 0.81, "least_direct_gap_with_spin_orbit_eV": 1.16, "dimensions_of_bonding": 3, "is_polar": false, "nearest_neighbours_Å": {"Cu–Cl": 2.51, "Bi–Cl": 2.73, "Fr–Cl": 3.7}, "neighbours": {"Fr": "12 Cl at 3.70 Å [FrCl₁₂ cuboctahedron]", "Bi": "6 Cl at 2.73 Å [BiCl₆ octahedron]", "Cu": "6 Cl at 2.51 Å [CuCl₆ octahedron]", "Cl": "1 Cu at 2.51 Å, 1 Bi at 2.73 Å (Cu–Cl–Bi 180°) and 4 Fr at 3.70 Å"}, "lowest_mixture_of_other_formulas": [{"formula": "Fr3Bi2Cl9", "space_group": "Pnma", "share_of_atoms": 0.7, "formation_energy_eV_per_atom": -1.778, "structure_is_by_analogy": true}, {"formula": "FrCuCl3", "space_group": "P6_122", "share_of_atoms": 0.25, "formation_energy_eV_per_atom": -1.452, "structure_is_by_analogy": true}, {"formula": "Cu", "share_of_atoms": 0.05}], "energy_above_that_mixture_meV_per_atom": 4}, "notes_on_the_results": {"notes": ["Through its 6 Cl, Bi shares corners with 6 Cu. Through its 6 Cl, Cu shares corners with 6 Bi. That count leaves out Fr.", "The formation energy is relative to bcc Fr (a calculated form, as the solid has never been made), rhombohedral Bi, fcc Cu and Cl₂ molecules.", "The relaxed crystal is itself among the listed phases, one built by analogy with a form of Cs₂BiCuCl₆.", "No moments survive from a start with parallel spins.", "The band gap is indirect, from X to L. The least direct gap lies at L."]}, "run_times": {"relaxation_and_ground_state": ["The learned potential PET-MAD, first guess at the structure, which DFT may not use (10 atoms): 12 s on 4 vCPUs (AMD EPYC).", "r²SCAN+rVV10 single point, 3 runs (10 atoms): from 24 s (5×5×5 k-mesh) to 30 s (3×3×3 k-mesh, spin-polarised) on 4 vCPUs (Intel Xeon), summing to 78 s.", "r²SCAN+rVV10 relaxation (10 atoms, 3×3×3 k-mesh, 4 steps): 90 s on 4 vCPUs (Intel Xeon).", "r²SCAN+rVV10 single point with band energies, 2 runs (10 atoms, 3×3×3 k-mesh): 24 s (bands at 6 k-points) and 31 s (bands at 22 k-points) on 4 vCPUs (Intel Xeon).", "r²SCAN+rVV10+SOC single point with band energies, 2 runs (10 atoms, 3×3×3 k-mesh): 43 s (bands at 8 k-points) and 1.9 min (with a search for the band edges over many further k-points) on 16 vCPUs (Intel Xeon).", "Together these used 58 vCPU-minutes."]}}